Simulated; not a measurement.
{"series": "Core levels of the products of the adsorption of the compounds MMe3 on Si(100)-(2×1), with one Br on each dimer atom", "what_changes": "the central atom M", "about": "These values are gathered from the members' own records, and the series may have further members that aren't given here. A pair of members is compared in the methods that have both. The methods disagree on it if two put it in opposite orders, each by more than any stated margin, and it's otherwise too close to tell if one is within that margin. Signs are counted likewise. A percentage is null where the mean size is within the margin. Agreement between methods doesn't show that they're right.", "quantities": [{"quantity": "shift of the named atom's line from the free molecule's, in eV", "methods_and_checks": ["Plane-wave PAW DFT in VASP 6.6.1, as the difference of total energies with and without a core hole, corrected on a surface for the hole's periodic images. Each functional takes the same structure, which r²SCAN+rVV10 in our DFT code relaxed, mostly from a learned potential's proposal. Each element's binding energies are tied to one measured line, so the functionals' agreement on their size shows little, and it's their changes between members that test them. The runs have a frozen core, and on our test molecules r²SCAN's 2p shifts of Al, Si, P and S were on average 6 to 7% larger than all-electron PySCF's, by up to 0.6 eV, and some metals' were off by as large a share or more. A small shift whose initial- and final-state parts nearly cancel can be off by a larger one. A member with unlike atoms of an element gives the sort that its note names. Unless the quantity names an element, that atom can be of another element from one member to the next, as the one that binds comes first. Outside metals each face has its own zero, its vacuum level, so a change of binding energy between faces includes that of their potentials, and spectra wouldn't show it as it stands. Members can differ in their site and coverage, and their own records have the known errors."], "members": [{"member": "AlMe3", "note": "2p3/2 of Al in C2H6Al, bonded to 2 C, and to Br of the surface; counted from free AlMe3's Al bonded to 3 C; its sort is unchecked against measurements", "r²SCAN": -0.16, "HSE06": -0.13, "PBEsol": -0.29}, {"member": "GaMe3", "note": "2p3/2 of Ga in C2H6Ga, bonded to 2 C, and to Br of the surface; counted from free GaMe3's Ga bonded to 3 C; its sort is unchecked against measurements", "r²SCAN": -0.15, "HSE06": -0.1, "PBEsol": -0.25}, {"member": "InMe3", "note": "3d5/2 of In in C2H6In, bonded to 2 C, and to Br of the surface; counted from free InMe3's In bonded to 3 C; its sort is unchecked against measurements", "r²SCAN": -0.6, "HSE06": -0.59, "PBEsol": -0.72}], "agreement": {"margin": 0.1, "all methods": {"on_each_member's_sign": {"agree": 2, "disagree": 0, "too_close_to_tell": 1}, "on_each_pair's_order": {"agree": 2, "disagree": 0, "too_close_to_tell": 1}}, "HSE06 against r²SCAN": {"on_each_member's_sign": {"agree": 2, "disagree": 0, "too_close_to_tell": 1}, "on_each_pair's_order": {"agree": 2, "disagree": 0, "too_close_to_tell": 1}, "mean_difference": 0.03, "mean_absolute_difference_as_percent_of_the_mean_size": 9.9, "mean_absolute_difference_in_changes_between_members_as_percent_of_their_mean_size": 8.9}, "PBEsol against r²SCAN": {"on_each_member's_sign": {"agree": 3, "disagree": 0}, "on_each_pair's_order": {"agree": 2, "disagree": 0, "too_close_to_tell": 1}, "mean_difference": -0.117, "mean_absolute_difference_as_percent_of_the_mean_size": 38.5, "mean_absolute_difference_in_changes_between_members_as_percent_of_their_mean_size": 6.7}}}, {"quantity": "C 1s binding energy from the clean face's vacuum level, in eV", "methods_and_checks": ["Plane-wave PAW DFT in VASP 6.6.1, as the difference of total energies with and without a core hole, corrected on a surface for the hole's periodic images. Each functional takes the same structure, which r²SCAN+rVV10 in our DFT code relaxed, mostly from a learned potential's proposal. Each element's binding energies are tied to one measured line, so the functionals' agreement on their size shows little, and it's their changes between members that test them. The runs have a frozen core, and on our test molecules r²SCAN's 2p shifts of Al, Si, P and S were on average 6 to 7% larger than all-electron PySCF's, by up to 0.6 eV, and some metals' were off by as large a share or more. A small shift whose initial- and final-state parts nearly cancel can be off by a larger one. A member with unlike atoms of an element gives the sort that its note names. Unless the quantity names an element, that atom can be of another element from one member to the next, as the one that binds comes first. Outside metals each face has its own zero, its vacuum level, so a change of binding energy between faces includes that of their potentials, and spectra wouldn't show it as it stands. Members can differ in their site and coverage, and their own records have the known errors."], "members": [{"member": "AlMe3", "note": "1s of C in CH3, bonded to 3 H, and to Si of the surface; its sort is unchecked against measurements", "r²SCAN": 289.04, "HSE06": 289.08, "PBEsol": 288.99}, {"member": "GaMe3", "note": "1s of C in CH3, bonded to 3 H, and to Si of the surface; its sort is unchecked against measurements", "r²SCAN": 288.97, "HSE06": 289.02, "PBEsol": 288.93}, {"member": "InMe3", "note": "1s of C in CH3, bonded to 3 H, and to Si of the surface; its sort is unchecked against measurements", "r²SCAN": 288.53, "HSE06": 288.57, "PBEsol": 288.52}], "agreement": {"margin": 0.1, "all methods": {"on_each_member's_sign": {"agree": 3, "disagree": 0}, "on_each_pair's_order": {"agree": 2, "disagree": 0, "too_close_to_tell": 1}}, "HSE06 against r²SCAN": {"on_each_member's_sign": {"agree": 3, "disagree": 0}, "on_each_pair's_order": {"agree": 2, "disagree": 0, "too_close_to_tell": 1}, "mean_difference": 0.0433, "mean_absolute_difference_as_percent_of_the_mean_size": 0.0, "mean_absolute_difference_in_changes_between_members_as_percent_of_their_mean_size": 2.0}, "PBEsol against r²SCAN": {"on_each_member's_sign": {"agree": 3, "disagree": 0}, "on_each_pair's_order": {"agree": 2, "disagree": 0, "too_close_to_tell": 1}, "mean_difference": -0.0333, "mean_absolute_difference_as_percent_of_the_mean_size": 0.0, "mean_absolute_difference_in_changes_between_members_as_percent_of_their_mean_size": 7.8}}}, {"quantity": "shift from the substrate's own line, of a surface atom that the species has changed, in eV", "methods_and_checks": ["Plane-wave PAW DFT in VASP 6.6.1, as the difference of total energies with and without a core hole, corrected on a surface for the hole's periodic images. Each functional takes the same structure, which r²SCAN+rVV10 in our DFT code relaxed, mostly from a learned potential's proposal. Each element's binding energies are tied to one measured line, so the functionals' agreement on their size shows little, and it's their changes between members that test them. The runs have a frozen core, and on our test molecules r²SCAN's 2p shifts of Al, Si, P and S were on average 6 to 7% larger than all-electron PySCF's, by up to 0.6 eV, and some metals' were off by as large a share or more. A small shift whose initial- and final-state parts nearly cancel can be off by a larger one. A member with unlike atoms of an element gives the sort that its note names. Unless the quantity names an element, that atom can be of another element from one member to the next, as the one that binds comes first. Outside metals each face has its own zero, its vacuum level, so a change of binding energy between faces includes that of their potentials, and spectra wouldn't show it as it stands. Members can differ in their site and coverage, and their own records have the known errors."], "members": [{"member": "AlMe3", "note": "2p3/2 of surface Si bonded to 3 Si, and to C of the species; its sort is unchecked against measurements", "r²SCAN": 0.2, "HSE06": 0.19, "PBEsol": 0.16}, {"member": "GaMe3", "note": "2p3/2 of surface Si bonded to 3 Si, and to C of the species; its sort is unchecked against measurements", "r²SCAN": 0.17, "HSE06": 0.17, "PBEsol": 0.14}, {"member": "InMe3", "note": "2p3/2 of surface Si bonded to 3 Si, and to C of the species; its sort is unchecked against measurements", "r²SCAN": 0.06, "HSE06": 0.06, "PBEsol": 0.04}], "agreement": {"margin": 0.1, "all methods": {"on_each_member's_sign": {"agree": 2, "disagree": 0, "too_close_to_tell": 1}, "on_each_pair's_order": {"agree": 1, "disagree": 0, "too_close_to_tell": 2}}, "HSE06 against r²SCAN": {"on_each_member's_sign": {"agree": 2, "disagree": 0, "too_close_to_tell": 1}, "on_each_pair's_order": {"agree": 2, "disagree": 0, "too_close_to_tell": 1}, "mean_difference": -0.00333, "mean_absolute_difference_as_percent_of_the_mean_size": 2.3, "mean_absolute_difference_in_changes_between_members_as_percent_of_their_mean_size": null}, "PBEsol against r²SCAN": {"on_each_member's_sign": {"agree": 2, "disagree": 0, "too_close_to_tell": 1}, "on_each_pair's_order": {"agree": 1, "disagree": 0, "too_close_to_tell": 2}, "mean_difference": -0.03, "mean_absolute_difference_as_percent_of_the_mean_size": 20.9, "mean_absolute_difference_in_changes_between_members_as_percent_of_their_mean_size": null}}}]}